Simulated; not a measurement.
{"series": "Adatoms on Cu(100) with Sn in a quarter of its top layer", "what_changes": "the adatom", "about": "These values are gathered from the members' own records, and the series may have further members that aren't given here. A pair of members is compared in the methods that have both. The methods disagree on it if two put it in opposite orders, each by more than any stated margin, and it's otherwise too close to tell if one is within that margin. Signs are counted likewise. A percentage is null where the mean size is within the margin. Agreement between methods doesn't show that they're right.", "quantities": [{"quantity": "barrier for hopping, in the easiest direction, in eV", "methods_and_checks": ["Plane-wave PAW in the DFT code. Sites and paths were searched on a learned potential that was corrected to each member's first method, and were converged in every semilocal one, while any hybrid's values are single points. A barrier for hopping is the highest saddle on the lowest route that was found from the adatom's lowest site to a copy of it, less that site's energy. On flat faces, mostly of metals, r²SCAN+rVV10's barriers have a median error of 26% against 87 measurements, which misses our mark of 20%. No strained, capped, alloyed or partly covered metal was among them."], "members": [{"member": "Co", "note": "Its own record lists a doubt, and the adatom is only metastable on the surface. A rearranged structure has an adsorption energy of -3.85 eV in r²SCAN+rVV10.", "r²SCAN+rVV10": 0.56, "PBEsol": 0.645, "RPBE": 0.524}, {"member": "W", "note": "Its own record lists a doubt, and the adatom is only metastable on the surface. A rearranged structure has an adsorption energy of -5.57 eV in r²SCAN+rVV10.", "RPBE": 0.378}]}, {"quantity": "adsorption energy, in eV", "methods_and_checks": ["Plane-wave PAW in the DFT code. Sites and paths were searched on a learned potential that was corrected to each member's first method, and were converged in every semilocal one, while any hybrid's values are single points. An adsorption energy is from the clean slab and the free atom, and is negative where the atom binds. Against 26 measured adsorption energies of metal atoms, nearly all on metals, r²SCAN+rVV10's median error is 26% (0.53 eV; always guessing the measured median gives 15%), and it binds too strongly in 21. That misses our mark of 10%."], "members": [{"member": "Co", "note": "Its own record lists a doubt, and the adatom is only metastable on the surface. A rearranged structure has an adsorption energy of -3.85 eV in r²SCAN+rVV10.", "r²SCAN+rVV10": -3.158, "PBEsol": -3.49, "RPBE": -2.416}, {"member": "W", "note": "Its own record lists a doubt, and the adatom is only metastable on the surface. A rearranged structure has an adsorption energy of -5.57 eV in r²SCAN+rVV10.", "r²SCAN+rVV10": -3.141, "RPBE": -2.67}], "agreement": {"margin": 0.02, "all methods": {"on_each_member's_sign": {"agree": 2, "disagree": 0}, "on_each_pair's_order": {"agree": 0, "disagree": 0, "too_close_to_tell": 1}}, "RPBE against r²SCAN+rVV10": {"on_each_member's_sign": {"agree": 2, "disagree": 0}, "on_each_pair's_order": {"agree": 0, "disagree": 0, "too_close_to_tell": 1}, "mean_difference": 0.607, "mean_absolute_difference_as_percent_of_the_mean_size": 19.3, "mean_absolute_difference_in_changes_between_members_as_percent_of_their_mean_size": null}}}]}